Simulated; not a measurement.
{"material": "Rh(001) on Ti-ended PbTiO₃(100) (tetragonal perovskite structure)", "family": "metal films on oxides and halides", "design": {"metal": "Rh(001)", "substrate": "PbTiO3(100):Ti"}, "interface": "Rh(001) on Ti-ended PbTiO₃(100) (tetragonal perovskite structure)", "metal_structure": "fcc", "model": "A clean film on a clean face, at 0 K. It is strained to a common cell with at least six of its atoms to a layer, and never to a smaller one or a multiple of that, even where the two lattices match, so it usually meets the face at many different sites. The work of adhesion is the work to part them, or twice the metal's surface energy if that is less. The contact angle follows from it by the Young–Dupré equation.", "method": "r²SCAN+rVV10 with PAW at 450 eV, in the DFT code. The learned potential PET-MAD searched for the face's reconstruction and the film's placing, and DFT relaxed the lowest that it found, with the ceramic's lower half held and the film's outer layers rigid. There is no dipole correction. Each material's crystal and surface energy, and an insulator's band edges, were calculated once beforehand, and aren't among this design's timed runs.", "check_against_measurements": {"summary": "The work of adhesion was compared with published wetting, mostly read at second hand (Harding 1970, Ogino 1973, Li 1992, Gladkikh 2015, and others). Nearly all is of liquid drops, whose works were divided by 0.78, the median ratio of the liquids' measured tensions to the calculated surface energies. On 46 pairs, changes were 0.73 J/m² off, against 0.84 for predicting none, but changes of substrate alone were no better than predicting none, and Fe, Co and Ni on silica came out about 1 J/m² too low. So the least change is supported only for a change of metal. A single contact angle, fitted to all pairs, does better, at 0.60. Pairs that reacted in the laboratory were left out, though some are allowed here, such as Ti on MgO. The angle was not scored, and the height and the barrier are unchecked. Three pairs that were found later, on Y₂O₃ and BaTiO₃, were missed by 0.4 to 0.6 J/m², and leave those figures nearly as they are. Only 16 of the listed crystals were compared, so the rest are unchecked, as are films of Sb, Bi and compounds.", "properties": {"work of adhesion": {"bar": "missed, with an error in a change of 0.73 J/m² where at most 0.45 was allowed, and 73% of signs right where 80% were needed", "least_change_taken_as_resolved": "0.8 J/m²"}}, "failed": {"a work of adhesion's change between two substrates": "an error in a change of 0.68 J/m², against a bar of 0.45 and 0.60 for predicting no change"}}, "warnings": ["This face's ending names its highest atoms, or an ionic crystal's highest cation, which needn't make up its whole outer plane.", "There is no Hubbard U, and no spin unless the metal is a magnet, so electrons that pass to the oxide's cations are poorly described.", "There is no spin–orbit coupling, which weakens the bonds of metallic bismuth, and lowers the conduction edge of a compound of lead or bismuth."], "work_of_adhesion_J_per_m2": 1.86, "work_to_part_J_per_m2": 1.86, "work_to_part_before_sides_relax_J_per_m2": 2.43, "work_to_part_by_PET_MAD_J_per_m2": 1.12, "given_back_as_sides_relax_J_per_m2": {"film": 0.14, "ceramic": 0.43}, "contact_angle_degrees": 113, "metal_surface_energy_J_per_m2": 3.08, "ceramic_surface_energy_mean_of_both_faces_J_per_m2": 1.07, "first_layer_above_highest_ceramic_atom_angstrom": 1.72, "first_layer_to_nearest_ceramic_atom": {"Rh–Ti": {"least_angstrom": 2.44, "mean_angstrom": 2.72, "film_atoms": 9, "film_atoms_near_the_least": 6, "near_means_within_angstrom": 0.35}, "Rh–O": {"least_angstrom": 2.06, "mean_angstrom": 2.32, "film_atoms": 9, "film_atoms_near_the_least": 7, "near_means_within_angstrom": 0.35}, "Rh–Pb": {"least_angstrom": 4.13, "mean_angstrom": 4.43, "film_atoms": 9, "film_atoms_near_the_least": 5, "near_means_within_angstrom": 0.35}}, "in_the_top_angstrom_of_a_cell_of_the_bare_face": "2 O and 1 Ti", "area_angstrom2": 65.3, "film_principal_strains": [0.049, -0.0357], "angle_as_laid_between_film_shortest_in_plane_bond_and_face_shortest_repeat_degrees": 0.0, "k_mesh": [3, 3, 1], "electron_barrier_with_HSE06_edges_eV": 1.18, "ceramic_HSE06_gap_on_its_mesh_eV": 2.93, "barrier_range_over_the_middle_atoms_eV": 0.2, "barrier_definition": "The bulk's HSE06 conduction edge, lined up on the electrostatic potential at the slab's middle atoms, less the slab's r²SCAN+rVV10 Fermi level. The range is the span of those atoms' line-ups. That span is between single sites of a thin, relaxed slab, and isn't the mean's error. In 173 test designs the innermost atoms alone moved the mean by at most about 0.25 eV.", "bulk_HSE06_and_r2SCAN_edges_seconds_on_16_CPUs": 9, "crystals": ["PbTiO₃ is indexed in P4mm, with a = 3.874 Å, c = 4.215 Å, as DFT relaxed it. It started from the Crystallography Open Database's entry 2107521, which PET-MAD relaxed first."], "structure_relaxed_by_PET_MAD": {"cell_angstrom": [[7.749, 0.0, 0.0], [0.0, 8.43, 0.0], [0.0, 0.0, 28.516]], "elements": ["Ti", "Ti", "Ti", "Ti", "O", "O", "O", "O", "O", "O", "O", "O", "Pb", "Pb", "Pb", "Pb", "O", "O", "O", "O", "Ti", "Ti", "Ti", "Ti", "O", "O", "O", "O", "O", "O", "O", "O", "Pb", "Pb", "Pb", "Pb", "O", "O", "O", "O", "Ti", "Ti", "Ti", "Ti", "O", "O", "O", "O", "O", "O", "O", "O", "Pb", "Pb", "Pb", "Pb", "O", "O", "O", "O", "Rh", "Rh", "Rh", "Rh", "Rh", "Rh", "Rh", "Rh", "Rh", "Rh", "Rh", "Rh", "Rh", "Rh", "Rh", "Rh", "Rh", "Rh", "Rh", "Rh", "Rh", "Rh", "Rh", "Rh", "Rh", "Rh", "Rh", "Rh", "Rh", "Rh", "Rh", "Rh", "Rh", "Rh", "Rh", "Rh"], "positions_angstrom": [[1.94, 6.334, 15.166], [1.937, 2.443, 15.146], [5.817, 6.293, 15.072], [5.814, 2.443, 15.147], [1.937, 4.602, 14.908], [1.941, 0.602, 15.264], [5.815, 4.582, 14.717], [5.813, 0.655, 15.613], [7.73, 6.7, 15.258], [7.744, 2.765, 15.282], [3.902, 6.7, 15.259], [3.885, 2.769, 15.285], [0.042, 0.021, 13.354], [0.021, 4.249, 13.128], [3.844, 0.021, 13.365], [3.872, 4.245, 13.133], [1.938, 6.927, 13.27], [1.937, 2.517, 13.208], [5.812, 6.981, 13.252], [5.804, 2.419, 13.214], [1.939, 6.53, 11.262], [1.94, 2.221, 11.248], [5.811, 6.548, 11.27], [5.813, 2.202, 11.255], [1.936, 4.755, 11.296], [1.937, 0.465, 11.261], [5.812, 4.77, 11.34], [5.813, 0.452, 11.205], [0.006, 6.877, 11.324], [-0.001, 2.604, 11.253], [3.871, 6.876, 11.321], [3.876, 2.604, 11.249], [0.0, 8.407, 9.332], [0.0, 4.192, 9.332], [3.874, 8.407, 9.332], [3.874, 4.192, 9.332], [1.937, 6.824, 9.332], [1.937, 2.609, 9.332], [5.812, 6.824, 9.332], [5.812, 2.609, 9.332], [1.937, 6.447, 7.343], [1.937, 2.232, 7.343], [5.811, 6.447, 7.343], [5.811, 2.232, 7.343], [1.939, 4.669, 7.339], [1.939, 0.454, 7.339], [5.813, 4.669, 7.339], [5.813, 0.454, 7.339], [0.0, 6.845, 7.377], [0.0, 2.63, 7.377], [3.875, 6.845, 7.377], [3.875, 2.63, 7.377], [7.746, 8.214, 5.5], [7.746, 3.999, 5.5], [3.871, 8.214, 5.5], [3.871, 3.999, 5.5], [1.937, 6.834, 5.501], [1.937, 2.619, 5.501], [5.812, 6.834, 5.501], [5.812, 2.619, 5.501], [9.693, 12.004, 17.497], [9.692, 9.088, 17.311], [9.691, 14.78, 17.621], [7.142, 11.91, 17.269], [7.104, 9.073, 17.405], [7.157, 14.758, 17.308], [12.244, 11.909, 17.262], [12.284, 9.074, 17.405], [12.226, 14.765, 17.304], [11.006, 13.364, 19.3], [10.986, 10.548, 19.223], [10.995, 7.832, 19.275], [8.373, 13.364, 19.299], [8.391, 10.547, 19.223], [8.384, 7.831, 19.275], [5.814, 13.3, 19.075], [5.814, 10.569, 19.234], [5.814, 7.662, 19.239], [9.688, 11.966, 21.122], [9.688, 9.156, 21.122], [9.688, 14.776, 21.122], [7.106, 11.966, 21.122], [7.106, 9.156, 21.122], [7.106, 14.776, 21.122], [12.271, 11.966, 21.122], [12.271, 9.156, 21.122], [12.271, 14.776, 21.122], [10.98, 13.371, 23.016], [10.98, 10.561, 23.016], [10.98, 7.751, 23.016], [8.397, 13.371, 23.016], [8.397, 10.561, 23.016], [8.397, 7.751, 23.016], [5.814, 13.371, 23.016], [5.814, 10.561, 23.016], [5.814, 7.751, 23.016]]}, "structure_relaxed_by_DFT": {"cell_angstrom": [[7.749, 0.0, 0.0], [0.0, 8.43, 0.0], [0.0, 0.0, 28.516]], "elements": ["Ti", "Ti", "Ti", "Ti", "O", "O", "O", "O", "O", "O", "O", "O", "Pb", "Pb", "Pb", "Pb", "O", "O", "O", "O", "Ti", "Ti", "Ti", "Ti", "O", "O", "O", "O", "O", "O", "O", "O", "Pb", "Pb", "Pb", "Pb", "O", "O", "O", "O", "Ti", "Ti", "Ti", "Ti", "O", "O", "O", "O", "O", "O", "O", "O", "Pb", "Pb", "Pb", "Pb", "O", "O", "O", "O", "Rh", "Rh", "Rh", "Rh", "Rh", "Rh", "Rh", "Rh", "Rh", "Rh", "Rh", "Rh", "Rh", "Rh", "Rh", "Rh", "Rh", "Rh", "Rh", "Rh", "Rh", "Rh", "Rh", "Rh", "Rh", "Rh", "Rh", "Rh", "Rh", "Rh", "Rh", "Rh", "Rh", "Rh", "Rh", "Rh"], "positions_angstrom": [[1.937, 6.369, 15.139], [1.936, 2.422, 15.124], [5.811, 6.317, 15.026], [5.811, 2.425, 15.129], [1.938, 4.611, 14.961], [1.937, 0.575, 15.205], [5.811, 4.588, 14.709], [5.815, 0.619, 15.59], [7.724, 6.698, 15.208], [7.738, 2.753, 15.222], [3.899, 6.699, 15.208], [3.884, 2.751, 15.223], [0.041, 0.028, 13.293], [0.016, 4.247, 13.172], [3.832, 0.026, 13.291], [3.854, 4.247, 13.172], [1.937, 6.904, 13.228], [1.938, 2.532, 13.191], [5.812, 6.988, 13.21], [5.811, 2.412, 13.207], [1.937, 6.514, 11.253], [1.937, 2.234, 11.246], [5.812, 6.535, 11.26], [5.811, 2.212, 11.254], [1.938, 4.741, 11.27], [1.936, 0.468, 11.264], [5.812, 4.761, 11.332], [5.812, 0.456, 11.194], [0.005, 6.874, 11.301], [-0.001, 2.599, 11.246], [3.869, 6.875, 11.302], [3.875, 2.599, 11.245], [0.0, 8.407, 9.332], [0.0, 4.192, 9.332], [3.874, 8.407, 9.332], [3.874, 4.192, 9.332], [1.937, 6.824, 9.332], [1.937, 2.609, 9.332], [5.812, 6.824, 9.332], [5.812, 2.609, 9.332], [1.937, 6.447, 7.343], [1.937, 2.232, 7.343], [5.811, 6.447, 7.343], [5.811, 2.232, 7.343], [1.939, 4.669, 7.339], [1.939, 0.454, 7.339], [5.813, 4.669, 7.339], [5.813, 0.454, 7.339], [0.0, 6.845, 7.377], [0.0, 2.63, 7.377], [3.875, 6.845, 7.377], [3.875, 2.63, 7.377], [7.746, 8.214, 5.5], [7.746, 3.999, 5.5], [3.871, 8.214, 5.5], [3.871, 3.999, 5.5], [1.937, 6.834, 5.501], [1.937, 2.619, 5.501], [5.812, 6.834, 5.501], [5.812, 2.619, 5.501], [9.69, 11.972, 17.409], [9.69, 9.042, 17.268], [9.69, 14.794, 17.575], [7.124, 11.936, 17.191], [7.117, 9.093, 17.316], [7.14, 14.784, 17.243], [12.256, 11.937, 17.19], [12.263, 9.092, 17.319], [12.239, 14.782, 17.244], [11.002, 13.343, 19.22], [10.991, 10.549, 19.148], [10.996, 7.834, 19.212], [8.377, 13.344, 19.218], [8.39, 10.55, 19.147], [8.384, 7.835, 19.212], [5.814, 13.282, 19.048], [5.816, 10.558, 19.159], [5.816, 7.646, 19.161], [9.69, 11.961, 21.048], [9.69, 9.151, 21.048], [9.69, 14.771, 21.048], [7.107, 11.961, 21.048], [7.107, 9.151, 21.048], [7.107, 14.771, 21.048], [12.273, 11.961, 21.048], [12.273, 9.151, 21.048], [12.273, 14.771, 21.048], [10.982, 13.366, 22.942], [10.982, 10.556, 22.942], [10.982, 7.746, 22.942], [8.399, 13.366, 22.942], [8.399, 10.556, 22.942], [8.399, 7.746, 22.942], [5.816, 13.366, 22.942], [5.816, 10.556, 22.942], [5.816, 7.746, 22.942]]}, "notes_on_the_results": {"warnings": ["The ceramic's top, from which the height is taken, is at its highest O, and 0.31 Å above the bare face's. Of the atoms in its outer 1 Å, 2 of 8 O have risen by 0.14 to 0.53 Å, 2 of 4 Ti have risen by 0.13 to 0.14 Å and 2 of 8 O have sunk by 0.15 to 0.40 Å. The rest have kept their heights within 0.1 Å."]}, "run_times": ["search of a film's placings with PET-MAD (96 atoms): 94 s on 16 vCPUs (AMD EPYC).", "r²SCAN+rVV10 relaxation of a slab, 5 runs (36 to 96 atoms): 38 to 222 s each on 16 vCPUs (AMD EPYC, Intel Xeon).", "r²SCAN+rVV10 levels of a slab (96 atoms): 52 s on 16 vCPUs (AMD EPYC)."]}